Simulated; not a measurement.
{"formula": "Cs3AcU2S9", "space_group": "P-3m1", "property": "orbital make-up of the electronic states", "method": {"name": "r²SCAN+rVV10, with Löwdin's projections of the states", "program": "our DFT code", "known_error": "In our tests on 61 crystals, our DFT code and VASP agreed within 0.05 eV on a centre and 1 point on a share nine times in ten, but another choice of orbitals often changes a share by 10 to 60% of itself, and typically moves a centre by 0.1 eV, or by 0.3 for an early metal's d and 0.7 for a metal's p."}, "notes": ["Our DFT code projects the states on free atoms' orbitals, made orthogonal by Löwdin's method, and our own script averages over energy, so counts and shares are approximate.", "A shell's centre is the mean energy of the middle 80% of its filled states, over all its element's atoms, and its marks are the means around their 10% and 90% points. Its count includes its share of the bonds, so a formally empty shell has one too.", "Energies are from the valence-band top, and states are counted down to −12 eV, or −17 for Cs 5p, Ac 6d, U 6d and S 3p. A shell may have gaps between its marks, so its centre is a mean and needn't be a level. Weight in a distant band can pull a mark far out, and the centre too.", "In reality the 5f states of U are much changed by spin–orbit coupling and by correlation, which are left out, so their figures are only a rough guide.", "The shares of the highest filled and the lowest empty state are means over any states that are degenerate with them. Those within 0.3 eV can differ, since a flatter band nearby can outweigh that state.", "The rest of the states lies in shells that aren't named, such as most elements' outer s, or in no orbital, as between the atoms. Most metals' empty p shells aren't projected on, so their neighbours' counts and shares take in part of that weight.", "The empty d shell of Cs isn't projected on, so the other atoms' shares take in part of that weight.", "The d shells of Ac and U are wide enough to take in part of the neighbours' states, so their weight in the filled states can be too high.", "The f shell of Ac is empty in the free atom, so its count is mixed in from other states, and its weight in the filled states depends much on the projection.", "These states are calculated without spin–orbit coupling, which would split Cs 5p.", "The remaining notes are on the crystal's structure and ground state.", "The ground state's two gaps alone don't show whether spin–orbit coupling has inverted the bands.", "With spin–orbit coupling a gap in r²SCAN+rVV10 is usually too narrow, unless the bands are inverted, so it needn't be nearer the real one than the gap without."], "caution": "The crystal's structure or ground state is in some doubt; see the notes after the results.", "values": {"filled_shells": {"Cs 5p": {"electrons_per_atom": 6.0, "centre_eV": -7.46, "lower_mark_eV": -7.6, "upper_mark_eV": -7.2}, "Ac 6d": {"electrons_per_atom": 1.9, "centre_eV": null, "lower_mark_eV": null, "upper_mark_eV": -1.3}, "Ac 5f": {"electrons_per_atom": 0.5, "centre_eV": -2.53, "lower_mark_eV": -10.3, "upper_mark_eV": -0.6}, "U 6d": {"electrons_per_atom": 2.9, "centre_eV": null, "lower_mark_eV": null, "upper_mark_eV": -2.1}, "U 5f": {"electrons_per_atom": 2.8, "centre_eV": -1.54, "lower_mark_eV": -2.4, "upper_mark_eV": -0.9}, "S 3p": {"electrons_per_atom": 4.5, "centre_eV": -1.85, "lower_mark_eV": -3.3, "upper_mark_eV": -0.6}}, "shares_within_0.3_eV_of_the_valence_band_top_percent": {"S 3p": 94, "U 5f": 3, "Ac 5f": 1, "the rest": 1}, "shares_within_0.3_eV_of_the_conduction_band_bottom_percent": {"U 5f": 91, "S 3p": 5, "U 6d": 2, "Ac 6d": 1, "the rest": 1}, "shares_of_the_highest_filled_state_percent": {"S 3p": 99}, "shares_of_the_lowest_empty_state_percent": {"U 5f": 99, "the rest": 1}}, "structure": {"cell": {"a": 7.533, "c": 9.304}, "sites": [["Cs", "1a", 0, 0, 0], ["Cs", "2d", "1/3", "2/3", 0.3351], ["Ac", "1b", 0, 0, 0.5], ["U", "2d", "1/3", "2/3", 0.8434], ["S", "3e", 0.5, 0, 0], ["S", "6i", 0.178, 0.822, 0.6884]], "relaxed_in": "r²SCAN+rVV10", "starting_structure": "a calculated one from the Alexandria database"}, "ground_state": {"method": "r²SCAN+rVV10", "program": "our DFT code", "energy_above_hull_meV_per_atom": 57, "magnetic_order": "none"}, "notes_on_the_results": {"notes": ["Part of Ac 6d lies far down, among the s bands, which pull its lower mark down to −11.5 eV, and can pull its centre too, which comes out at −4.01 eV, so neither is given as a value.", "Part of U 6d lies far down, among the s bands, which pull its lower mark down to −11.9 eV, and can pull its centre too, which comes out at −4.55 eV, so neither is given as a value.", "The highest energy at which Cs 5p holds most of the states is −7.25 eV, and the next band begins 3.45 eV above that.", "The remaining notes are on the crystal's structure and ground state.", "At its size, the gap in r²SCAN+rVV10 is typically 20 to 40% too narrow, by our tests, and can be under half the real one."]}, "run_times": {"this_property": ["Our DFT code, r²SCAN+rVV10 single point with density of states (15 atoms, 100 k-points, 486-point k-mesh for the density of states): 67 s on 16 vCPUs (Intel Xeon)."]}}